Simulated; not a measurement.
{"property": "binding energies and charge levels of a defect pair", "host": "diamond", "formula": "C", "space_group": "Fd-3m", "defect": "Si on a site of C next to a vacancy of C", "symbol": "Si_C–v_C", "method": "The defects' values and the gaps are calculated by DFT, and not measured. The main ones are the hybrid HSE06's, with r²SCAN's beside them where those were obtained. The program is the DFT code, a plane-wave PAW code, at 420 eV, with one mean-value k-point in each supercell. In every functional the cell is held at r²SCAN's lattice, and the host's sites and the distances between them are r²SCAN's. At each charge r²SCAN relaxed many starts in the small cell (sites, bonds made or broken, spins and random moves), and the best of those in the main cell. HSE06 then relaxed the best few at the charges that might be stable, with further starts where a carrier might settle on one atom. In the main cell the lowest states' energies add r²SCAN's change from that k-point to a 2×2×2 mesh. Charged cells have Kumagai and Oba's correction (Phys. Rev. B 89, 195205), by our own code, with the static permittivity. Band edges are the perfect crystal's in the same functional, a hybrid's from a coarse mesh plus r²SCAN's change to a fine one, and they aren't shifted to the measured gap. As a check of the size, r²SCAN's lowest structures were relaxed again in the large cell. There is no spin–orbit coupling, dispersion term or vibrational energy. Each run's spin is collinear and fixed. Open shells with no net spin were tried only on dangling bonds in a covalent crystal, or where some moments had turned over by themselves. Holes on separate anions were mostly tried only with parallel spins, so their net spin is undecided.", "known_error": "Against 60 measured levels of pairs, most of them in Si and none a deep one in an oxide, this method's HSE06 missed by 0.09 eV on average and by at most 0.42, so close levels or spins may be in the wrong order, and 14 of the 60 came out metastable or at or beyond a band's edge. Against 18 measured binding energies HSE06 missed by 0.21 eV on average and by at most 0.74, nearly always binding too strongly. Other functionals' values weren't checked against measurements. Levels in wide-gap oxides and nitrides are probably less sure, since they move with the share of exact exchange. The large cell moved about 95% of r²SCAN's levels and bindings by 0.09 eV or less, though it tends to move a layered host's further. Searching 61 defects again, with three times the random moves, found a lower state in HSE06 for 5 of them, by 0.2 to 0.5 eV, and at 7 of 183 stable charges.", "definitions": "The two parts are nearest neighbours of their kinds of site, and an interstitial lies beside its partner or on an atom beside it. A binding energy is the separate parts' energy less the pair's, so it's positive where they attract. At a fixed charge the parts share it in the cheapest way that their counted states allow, which may leave a hole (h⁺) or an electron (e⁻) to the crystal. At a given Fermi level each has its own stable charge, and electrons come and go at that level. A neutral defect is the lowest of its neutral state and its charged ones with their carriers given to the crystal, at the band's edge or self-trapped. Each charge has the lowest sites, shape and spin that were found for it, so a level may join states on unlike sites. Levels are thermodynamic. Stable charges, structures and unlabelled values are HSE06's. A level at or just beyond an edge is of a localised state, and may lie inside the real gap, above all where HSE06's is too narrow. Another functional's values are for the same charges, from its own valence band, and may lie outside its own gap. They're left out where no such state was obtained in it, or its lowest isn't counted. A state isn't counted if a carrier has over 30% of its weight spread on the far half of the atoms, so shallow, hydrogen-like levels are missing, and such a donor or acceptor shows as charged across the gap. Nor is one in which the host breaks down at an extreme charge, by joining its anions with more holes than the parts bring or by further atoms leaving their sites, though most that have a milder charge's shape do count, as do most pairs with v_O at +2. Such states weren't searched in full. A state's energy is its cell's less the perfect cell's, with its electrons exchanged at the valence band's top and no reservoir for its atoms. Its nearest atoms are in Å from its middle. An atom's moment is the spin in its share of the cell, which can be a neighbour's dangling bond's. A small v is a vacancy.", "notes_with_values_in_HSE06_unless_they_name_another_method": ["Some of these results are doubtful; see the notes after them."], "band_gap_eV": {"HSE06": 5.3, "r2SCAN": 4.36}, "binding_energies": {"at_fixed_charge": [{"reaction": "Si_C(0) + v_C(+1) → Si_C–v_C(+1)", "binding_eV": {"HSE06": 4.3, "r2SCAN": 4.49, "r2SCAN_in_the_large_cell": 4.53}}, {"reaction": "Si_C(0) + v_C(0) → Si_C–v_C(0)", "binding_eV": {"HSE06": 4.94, "r2SCAN": 4.91, "r2SCAN_in_the_large_cell": 4.91}}, {"reaction": "Si_C(0) + v_C(-1) → Si_C–v_C(-1)", "binding_eV": {"HSE06": 5.75, "r2SCAN": 5.64, "r2SCAN_in_the_large_cell": 5.63}}, {"reaction": "Si_C(0) + v_C(-2) → Si_C–v_C(-2)", "binding_eV": {"HSE06": 8.27, "r2SCAN": 7.95, "r2SCAN_in_the_large_cell": 7.91}}], "by_fermi_level_in_HSE06": [{"fermi_level": "the valence band's top", "reaction": "Si_C(0) + v_C(+2) + e⁻ → Si_C–v_C(+1)", "binding_eV": {"HSE06": 4.02}}, {"fermi_level": "mid-gap", "reaction": "Si_C(0) + v_C(-1) + e⁻ → Si_C–v_C(-2)", "binding_eV": {"HSE06": 6.13}}, {"fermi_level": "the conduction band's bottom", "reaction": "Si_C(0) + v_C(-2) → Si_C–v_C(-2)", "binding_eV": {"HSE06": 8.27}}], "between_neutral_defects_in_HSE06": {"binding_eV": {"HSE06": 4.94}, "with_their_carriers_in_the_crystal": []}}, "stable_charges_in_HSE06": [1, 0, -1, -2], "charge_transition_levels": [{"transition": "(+1/0)", "above_valence_band_eV": {"HSE06": 0.12, "r2SCAN": -0.03, "r2SCAN_in_the_large_cell": 0.02}, "below_conduction_band_in_HSE06_eV": 5.19}, {"transition": "(0/-1)", "above_valence_band_eV": {"HSE06": 1.43, "r2SCAN": 1.06, "r2SCAN_in_the_large_cell": 1.07}, "below_conduction_band_in_HSE06_eV": 3.87}, {"transition": "(-1/-2)", "above_valence_band_eV": {"HSE06": 2.27, "r2SCAN": 1.9, "r2SCAN_in_the_large_cell": 1.91}, "below_conduction_band_in_HSE06_eV": 3.04}], "parts_alone": {"Si_C": {"stable_charges_in_HSE06": [0], "charge_transition_levels": []}, "v_C": {"stable_charges_in_HSE06": [2, 1, 0, -1, -2], "charge_transition_levels": [{"transition": "(+2/+1)", "above_valence_band_eV": {"HSE06": 0.28, "r2SCAN": -0.13, "r2SCAN_in_the_large_cell": -0.12}, "below_conduction_band_in_HSE06_eV": 5.02}, {"transition": "(+1/0)", "above_valence_band_eV": {"HSE06": 0.75, "r2SCAN": 0.38, "r2SCAN_in_the_large_cell": 0.4}, "below_conduction_band_in_HSE06_eV": 4.55}, {"transition": "(0/-1)", "above_valence_band_eV": {"HSE06": 2.24, "r2SCAN": 1.79, "r2SCAN_in_the_large_cell": 1.8}, "below_conduction_band_in_HSE06_eV": 3.06}, {"transition": "(-1/-2)", "above_valence_band_eV": {"HSE06": 4.79, "r2SCAN": 4.21, "r2SCAN_in_the_large_cell": 4.19}, "below_conduction_band_in_HSE06_eV": 0.52}]}}, "states": [{"method": "HSE06, with r²SCAN's change to the finer mesh in its energy", "charge": 2, "stable_for_fermi_levels_eV": null, "net_spin_μB": 0, "structure": "One Si lies about midway between a 4-fold site of C and a 4-fold site of C, both empty, with 6 C at 2.01 to 2.02 Å.", "energy_eV": {"HSE06": -127.923}, "of_which_Kumagai_Oba_correction_eV": 0.95}, {"method": "HSE06, with r²SCAN's change to the finer mesh in its energy", "charge": 1, "stable_for_fermi_levels_eV": [0.0, 0.12], "net_spin_μB": 1, "structure": "One Si lies about midway between a 4-fold site of C and a 4-fold site of C, both empty, with 6 C at 1.99 to 2.01 Å. Its largest moments, in μB, are 0.22 on C and 0.22 on C.", "energy_eV": {"HSE06": -128.39}, "of_which_Kumagai_Oba_correction_eV": 0.216, "nearest_atoms": ["Si 0.00 0.00 0.00", "C 1.35 -1.35 -0.55", "C -1.35 1.35 0.55", "C 1.35 0.56 1.37", "C 0.55 1.36 -1.37", "C -0.56 -1.36 1.37", "C -1.36 -0.56 -1.37"]}, {"method": "HSE06, with r²SCAN's change to the finer mesh in its energy", "charge": 0, "stable_for_fermi_levels_eV": [0.12, 1.43], "net_spin_μB": 2, "structure": "One Si lies about midway between a 4-fold site of C and a 4-fold site of C, both empty, with 6 C at 1.99 Å. Its largest moments, in μB, are 0.23 on C, 0.23 on C, 0.22 on C, 0.22 on C, 0.22 on C and 0.22 on C.", "energy_eV": {"HSE06": -128.272}, "of_which_Kumagai_Oba_correction_eV": 0, "nearest_atoms": ["Si 0.00 0.00 0.00", "C 1.35 0.56 1.35", "C 1.35 -1.35 -0.56", "C -0.56 -1.35 1.35", "C 0.55 1.35 -1.35", "C -1.35 -0.55 -1.35", "C -1.35 1.35 0.55"]}, {"method": "HSE06, with r²SCAN's change to the finer mesh in its energy", "charge": -1, "stable_for_fermi_levels_eV": [1.43, 2.27], "net_spin_μB": 1, "structure": "One Si lies about midway between a 4-fold site of C and a 4-fold site of C, both empty, with 6 C at 1.96 to 1.98 Å. Its largest moments, in μB, are 0.17 on C, 0.17 on C, 0.17 on C and 0.17 on C.", "energy_eV": {"HSE06": -126.838}, "of_which_Kumagai_Oba_correction_eV": 0.33, "nearest_atoms": ["Si 0.00 0.00 0.00", "C -0.55 1.33 1.33", "C 0.55 -1.33 -1.33", "C 1.35 1.33 -0.56", "C -1.35 -1.34 0.56", "C -1.35 0.56 -1.34", "C 1.36 -0.56 1.34"]}, {"method": "HSE06, with r²SCAN's change to the finer mesh in its energy", "charge": -2, "stable_for_fermi_levels_eV": [2.27, 5.3], "net_spin_μB": 0, "structure": "One Si lies about midway between a 4-fold site of C and a 4-fold site of C, both empty, with 6 C at 1.96 Å.", "energy_eV": {"HSE06": -124.57}, "of_which_Kumagai_Oba_correction_eV": 1.252, "nearest_atoms": ["Si 0.00 0.00 0.00", "C 1.33 1.33 -0.56", "C 1.33 -0.56 1.33", "C -0.56 1.33 1.33", "C -1.33 -1.33 0.56", "C -1.33 0.56 -1.33", "C 0.56 -1.33 -1.33"]}], "search": {"charges_tried": [-4, -3, -2, -1, 0, 1, 2, 3, 4], "r2SCAN_relaxations_in_the_small_cell": 230, "r2SCAN_relaxations_in_the_main_cell": 13, "HSE06_relaxations": 5}, "host_crystal": {"lattice": "relaxed in r²SCAN", "primitive_cell_Å": ["0.0000 1.7800 -1.7800", "-1.7800 -1.7800 0.0000", "0.0000 1.7800 1.7800"], "atoms_Å": ["C -1.3350 0.4450 -1.3350", "C -0.4450 1.3350 1.3350"], "static_permittivity_in_r2SCAN_xx_yy_zz": [5.8, 5.8, 5.8], "supercells": {"small": {"atoms": 96, "nearest_image_Å": 8.7}, "main": {"atoms": 216, "nearest_image_Å": 10.7, "matrix": [[-3, 0, 3], [-3, 0, -3], [-3, -6, -3]], "k_point": [0.23, -0.23, -0.25]}, "large": {"atoms": 512, "nearest_image_Å": 14.2}}}, "notes_on_the_results": {"notes_with_values_in_HSE06_unless_they_name_another_method": ["v_C(0) has another spin within 0.1 eV, so its spin is undecided."]}, "run_times": ["search of many r²SCAN relaxations, four at a time, in the small cell, 13 runs (95 to 96 atoms): 156 to 682 s each on 16 vCPUs (AMD EPYC).", "r²SCAN relaxation, in the main cell, 17 runs: 29 to 129 s each on 8 vCPUs (AMD EPYC).", "HSE06 band edges, in the primitive cell (2 atoms): 8 s on 32 vCPUs (AMD EPYC).", "r²SCAN band edges, in the primitive cell, 2 runs (2 atoms): 6 to 27 s each on 32 vCPUs (AMD EPYC).", "HSE06 relaxation, in the main cell, 6 runs: 4 to 10 s each on one H100.", "r²SCAN single point, in the main cell on 2×2×2 k-points, 15 runs: 36 to 113 s each on 16 vCPUs (AMD EPYC).", "r²SCAN single point, in the main cell, 5 runs: 19 to 67 s each on 8 vCPUs (AMD EPYC).", "r²SCAN relaxation, in the large cell: 44 s on 32 vCPUs (AMD EPYC).", "r²SCAN relaxation, in the large cell, 4 runs: 6 to 8 s each on one H100."]}